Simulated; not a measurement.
{"formula": "CaSn4Te5", "space_group": "I4/mmm", "property": "Seebeck coefficient against doping and temperature", "of": {"carriers": "electrons"}, "method": {"name": "Boltzmann equation at a constant relaxation time, on HSE06's bands with spin–orbit coupling, as our own script fitted them to its levels and r²SCAN's", "program": "The DFT code and BoltzTraP2 26.3.1", "known_error": "In our tests on 16 doped crystals with gaps under 1 eV in r²SCAN, it missed 66 measured coefficients by 20 μV/K in the median, and nine in ten by under 70. Our checks add no k-points between the lines that a note describes, so a value can occasionally be off by several times what they show, above all where many bands cross near an edge, as in a supercell."}, "notes": ["The undoped values hang on the gap, and the coefficient above all on the assumption that electrons and holes have the same relaxation time. At 300 K they hold only for a perfect crystal, since a real one's defects can outnumber so few carriers.", "Each mass is that of one parabolic band with as many electrons and the same conductivity or Seebeck coefficient. Those are of the electrons alone, and count the undoped crystal's own among them.", "The values without an axis are for grains of all orientations side by side.", "While one sign of carrier conducts, the coefficient depends on how the relaxation time changes with energy, and not on its length. The second set of values has scattering in proportion to the density of states, which in doped crystals missed measurements by more, nearly always falling short, and sometimes had the wrong sign.", "Doping only moves the Fermi level in the static crystal's bands, which is crude at 10²¹ per cm³. Phonon drag and polarons are left out, and whether the crystal can be so doped or so heated isn't calculated.", "The remaining notes are on the crystal's structure and ground state.", "The ground state's two gaps alone don't show whether spin–orbit coupling has inverted the bands.", "With spin–orbit coupling a gap in r²SCAN+rVV10 is usually too narrow, unless the bands are inverted, so it needn't be nearer the real one than the gap without."], "caution": "Some of these results are doubtful; see the notes after them.", "structure": {"cell": {"a": 4.479, "c": 31.822}, "sites": [["Ca", "2a", 0, 0, 0], ["Sn", "4e", 0, 0, 0.2007], ["Sn", "4e", 0, 0, 0.3997], ["Te", "2b", 0, 0, 0.5], ["Te", "4e", 0, 0, 0.1003], ["Te", "4e", 0, 0, 0.3]], "relaxed_in": "r²SCAN+rVV10", "starting_structure": "a calculated one, made by putting other elements into a structure from the Materials Project or the Crystallography Open Database and relaxing it with the learned potential PET-OMat"}, "values": {"net_doping_per_cm3": [1e+18, 1e+19, 1e+20, 1e+21], "seebeck_coefficient_microvolt_per_K": {"300 K": [-334, -161, -70, -41], "600 K": [-165, -278, -150, -87], "900 K": [64, -189, -223, -130]}, "seebeck_coefficient_with_scattering_by_density_of_states_microvolt_per_K": {"300 K": [-258, -82, -8, 0], "600 K": [-4, -165, -38, -13], "900 K": [122, -24, -78, -27]}, "seebeck_coefficient_by_axis_microvolt_per_K": {"a": {"300 K": [-334, -160, -67, -39], "600 K": [-159, -274, -146, -84], "900 K": [72, -180, -218, -127]}, "c": {"300 K": [-339, -169, -97, -53], "600 K": [-217, -313, -185, -102], "900 K": [-3, -261, -262, -143]}}, "conductivity_over_relaxation_time_1e18_per_ohm_m_s": {"300 K": [0.25, 2.2, 12, 78], "600 K": [0.29, 1.5, 11, 76], "900 K": [1.5, 1.7, 10, 75]}, "conductivity_over_relaxation_time_by_axis_1e18_per_ohm_m_s": {"a": {"300 K": [0.35, 3.0, 16, 98], "600 K": [0.39, 2.0, 15, 96], "900 K": [2.0, 2.3, 13, 94]}, "c": {"300 K": [0.064, 0.56, 3.8, 38], "600 K": [0.082, 0.45, 4.0, 38], "900 K": [0.44, 0.58, 3.9, 38]}}, "undoped_seebeck_coefficient_microvolt_per_K": {"300 K": 154, "600 K": 120, "900 K": 99}, "undoped_seebeck_coefficient_with_scattering_by_density_of_states_microvolt_per_K": {"300 K": 308, "600 K": 188, "900 K": 135}, "undoped_seebeck_coefficient_by_axis_microvolt_per_K": {"a": {"300 K": 151, "600 K": 124, "900 K": 106}, "c": {"300 K": 192, "600 K": 70, "900 K": 37}}, "undoped_conductivity_over_relaxation_time_1e18_per_ohm_m_s": {"300 K": 0.0047, "600 K": 0.28, "900 K": 1.5}, "undoped_conductivity_over_relaxation_time_by_axis_1e18_per_ohm_m_s": {"a": {"300 K": 0.0063, "600 K": 0.38, "900 K": 2.0}, "c": {"300 K": 0.0013, "600 K": 0.074, "900 K": 0.44}}, "undoped_carriers_of_each_sign_per_cm3": {"300 K": 6800000000000000.0, "600 K": 6.1e+17, "900 K": 4.5e+18}, "fermi_level_above_the_conduction_band_bottom_eV": {"300 K": [-0.04, 0.04, 0.16, 0.4], "600 K": [-0.14, -0.03, 0.13, 0.39], "900 K": [-0.18, -0.11, 0.08, 0.36]}, "conductivity_mass_in_electron_masses": {"300 K": [0.11, 0.13, 0.24, 0.36], "600 K": [0.18, 0.19, 0.25, 0.37], "900 K": [0.24, 0.25, 0.28, 0.37]}, "seebeck_mass_in_electron_masses": {"300 K": [0.29, 0.31, 0.52, 1.4], "600 K": [0.43, 0.45, 0.66, 1.5], "900 K": [0.67, 0.69, 0.86, 1.7]}, "highest_power_factor_over_relaxation_time_1e10_W_per_m_K2_s": {"300 K": 13, "600 K": 58, "900 K": 130}, "doping_at_that_power_factor_per_cm3": {"300 K": 1e+21, "600 K": 1e+21, "900 K": 1e+21}, "seebeck_coefficient_at_that_power_factor_microvolt_per_K": {"300 K": -41, "600 K": -87, "900 K": -130}, "with_a_coefficient_of_at_least_100_microvolt_per_K": {"highest_power_factor_over_relaxation_time_1e10_W_per_m_K2_s": {"300 K": 5.7, "600 K": 49}, "doping_at_that_power_factor_per_cm3": {"300 K": 2e+19, "600 K": 6e+20}, "seebeck_coefficient_at_that_power_factor_microvolt_per_K": {"300 K": -132, "600 K": -100}}, "gap_of_these_bands_eV": 0.32}, "ground_state": {"method": "r²SCAN+rVV10", "program": "dft", "energy_above_hull_meV_per_atom": 10, "magnetic_order": "none"}, "notes_on_the_results": {"notes": ["The bands are r²SCAN's, corrected by a fit to HSE06's own levels at 36 k-points. Near the edges the fit misses a point that is left out of it by about 3 meV, on average.", "The bands have a gap of 0.32 eV, against a gap of 0.19 eV in r²SCAN with spin–orbit coupling.", "The sums count the calculated bands' states within 1.2 eV of the band edges, with BoltzTraP2's limit on the Fermi function's argument (fd._FD_XMAX) set to 60. For the second set, our script finds the mean squared velocity at each energy in bins of 0.005 meV, on up to eight randomly shifted k-meshes.", "BoltzTraP2 interpolated the bands from 946 k-points that symmetry leaves distinct, and misses further points near the edges by about 4 meV. The crystal's lattice planes lie up to 15.9 Å apart, so each k-point near a band edge was put on a line of 16 across the zone, at right angles to those planes. As a check, the sums were repeated with lines of half as many, and with a Fourier series that is smoother from one line to the next, each time with other random shifts. That changes the given tables of Seebeck coefficients and conductivities by 2% or less, with a coefficient's size taken as at least 86 μV/K and at most 500.", "The undoped crystal's own electrons and holes change the coefficient by 10 μV/K or more up to 10¹⁸ per cm³ at 600 K and up to 10¹⁹ at 900 K, and the second set's often at heavier doping and lower temperature too. Those values, of which some even have their sign reversed, hang on the gap, and on giving electrons and holes the same relaxation time.", "The highest power factor is sought among the dopings of 10¹⁷ to 10²¹ per cm³ that give the coefficient the carriers' own sign, and leave the Fermi level within 0.5 eV of the gap. At 300, 600 and 900 K it is still rising at one of those limits. At 300 and 600 K its coefficient is under 100 μV/K in size, so the carriers' own conduction of heat would leave a poor thermoelectric.", "The remaining notes are on the crystal's structure and ground state.", "In r²SCAN+rVV10, a gap as narrow as this crystal's is often half the real one, or less."]}, "run_times": {"this_property": ["r²SCAN single point, 2 runs (10 atoms): 8 s (25 k-points) and 16 s (144 k-points) on 4 vCPUs (AMD EPYC).", "r²SCAN single point with band energies, 6 runs (10 atoms, 81 k-points): from 12 s (bands at 10 k-points) to 23 s (bands at 60 k-points) on 4 vCPUs (AMD EPYC), summing to 1.7 min.", "r²SCAN+SOC single point with band energies, 8 runs (10 atoms, 81 k-points): from 7 s (bands at 6 k-points) to 2.5 min (bands at 90 k-points) on 16 vCPUs, summing to 6.0 min.", "Gaussian-process model of a hybrid's correction to the bands, 3 runs: 2 to 3 s each on 4 vCPUs (AMD EPYC), summing to 7 s.", "HSE06+SOC single point with band energies, 4 runs (10 atoms, 25 k-points, light settings): from 80 s (bands at 9 k-points) to 1.8 min (bands at 6 k-points) on 32 vCPUs (Intel Xeon), summing to 6.2 min.", "r²SCAN+SOC single point with band energies, 6 runs (10 atoms, 81 k-points, bands at 97 k-points): 40 to 82 s each on 16 vCPUs (Intel Xeon), summing to 5.4 min.", "BoltzTraP2, band interpolation and Boltzmann transport, 3 runs (10 atoms, 13 bands): from 27 s (621 irreducible k-points) to 35 s (946 irreducible k-points) on 4 vCPUs (Intel Xeon), summing to 91 s.", "Together these used 6.6 vCPU-hours."]}}